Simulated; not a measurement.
{"formula": "FeGaF5", "space_group": "Immm", "property": "Bader charges", "method": {"name": "r²SCAN+U (U = 2.5 eV on Fe), with Bader's analysis of the density", "program": "our DFT code", "known_error": "In our tests on over 100 crystals, our DFT code's and VASP's mean charges of an element differed by 0.01 e in the median, and by about 0.3 e at most, in perchlorates, where our DFT code's match a calculation with all the electrons."}, "notes": ["A Bader charge is not an oxidation state: in a salt it's usually smaller, and in an alloy it also counts how the atoms share the space.", "Our own script averages the atoms' charges, and gives any maximum of the density on a bond between two like atoms of a non-metal or metalloid to those atoms.", "The remaining notes are on the crystal's structure and ground state.", "In our tests on five chlorides and bromides, the gap in r²SCAN with a U was up to 1.5 eV too narrow. We have tested no fluoride, whose gap may be several eV too narrow.", "r²SCAN+U can choose the wrong magnetic order, or give one to a crystal that really has none."], "structure": {"cell": {"a": 3.707, "b": 6.289, "c": 7.632}, "sites": [["Fe", "2a", 0, 0, 0], ["Ga", "2c", 0.5, 0.5, 0], ["F", "2d", 0.5, 0, 0.5], ["F", "4h", 0, 0.3004, 0.5], ["F", "4i", 0, 0, 0.2535]], "relaxed_in": "r²SCAN+U (U = 2.5 eV on Fe)", "starting_structure": "a calculated one from the Alexandria database"}, "values": {"mean_charges_e": {"Fe": 1.63, "Ga": 2.24, "F": -0.77}, "mean_basin_volumes_Å3": {"Fe": 10.6, "Ga": 6.2, "F": 14.4}}, "ground_state": {"method": "r²SCAN+U", "program": "our DFT code", "energy_above_hull_meV_per_atom": 27, "magnetic_order": "antiferromagnetic"}, "run_times": {"this_property": ["Our DFT code, r²SCAN+U single point with Bader charges (14 atoms, 250 k-points, spin-polarised): 23 s on 16 vCPUs (AMD EPYC)."]}}